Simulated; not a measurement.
{"formula": "LiCaAlF6", "space_group": "P-31c", "property": "the elastic constants, and the bulk, shear and Young's moduli, in a hybrid", "method": {"name": "small strains in a hybrid, starting from the crystal as relaxed in HSEsol", "program": "dft", "run_in": "HSEsol", "as_run": ["The DFT code strained the relaxed crystal in HSEsol. Its stresses are corrected for a coarse k-mesh by runs of r²SCAN."], "in_general": "The crystal is strained slightly along each independent direction, in the hybrid that relaxed it and its own magnetic order. Each cell's atoms are relaxed on a coarse k-mesh, and r²SCAN's change of stress on a fine one corrects for that, except in a magnetic or correlated insulator, or where a strain nearly closes r²SCAN's gap. The moduli are Hill's means at 0 K. The DFT code relaxes the crystal and each strained cell's atoms, and gives the stresses. Our own scripts combine them and fit the constants."}, "notes": ["The DFT code strained the relaxed crystal in HSEsol. Its stresses are corrected for a coarse k-mesh by runs of r²SCAN."], "values": {"bulk_modulus_in_GPa": 74, "shear_modulus_in_GPa": 40, "Young's_modulus_in_GPa": 101}, "structure": {"cell": {"a": 4.963, "c": 9.605}, "sites": [["Li", "2c", "1/3", "2/3", 0.25], ["Ca", "2b", 0, 0, 0], ["Al", "2d", "2/3", "1/3", 0.25], ["F", "12i", 0.0293, 0.3752, 0.6436]], "relaxed_in": "HSEsol", "starting_structure": "a measured one from the Crystallography Open Database"}, "notes_on_the_results": {"notes": ["Elastic constants in GPa (atoms relaxed under strains of about 1%, x along a and y in the plane of a and b): C₁₁ = 124, C₁₂ = 45.0, C₁₃ = 54.4, C₃₃ = 114, C₄₄ = 53.8, C₁₅ = 19.2.", "A polycrystal, by Hill's mean: bulk modulus 74.4 GPa, shear modulus 39.5 GPa, Young's modulus 101 GPa, Poisson's ratio 0.27.", "Held at the hybrid's lattice and not its own, and with its atoms relaxed, r²SCAN gives a bulk modulus of 79.7 GPa and a shear modulus of 39.9 GPa."]}, "run_times": {"this_calculation": ["r²SCAN relaxation in a fixed cell for the elastic constants, 5 runs (18 atoms, 108 k-points, 4 steps): 7 to 36 s each on 16 vCPUs, summing to 76 s.", "HSEsol relaxation in a fixed cell for the elastic constants, 4 runs (18 atoms, 32 k-points): from 43 s (3 steps) to 76 s (4 steps) on 16 vCPUs, summing to 4.0 min.", "r²SCAN single point for the elastic constants, 8 runs (18 atoms): from 10 s (32 k-points) to 17 s (108 k-points) on 4 vCPUs (Intel Xeon), summing to 1.8 min.", "Together these used 92 vCPU-minutes."]}}